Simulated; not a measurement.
{"formula": "Fe6NiP4", "space_group": "P-6m2", "property": "altermagnetism and spin splitting", "method": {"name": "r²SCAN", "program": "dft", "known_error": "Its classing of a given order agreed with a second analysis for all 137 antiferromagnets in our tests, so it is as sure as the calculated order and structure."}, "notes": ["The remaining notes are on the crystal's structure and ground state.", "r²SCAN puts the magnetic metals Cr, Fe and Co too low in energy beside many of their compounds, so one that has been made can seem unstable, most of all where that element is among its competing phases.", "r²SCAN can give a metal moments that are too large, or that the real one lacks, and can choose the wrong order."], "caution": "The crystal's structure or ground state is in some doubt; see the notes after the results.", "structure": {"cell": {"a": 6.764, "c": 3.165}, "sites": [["Fe", "3j", 0.5385, 0.4615, 0], ["Fe", "3k", 0.1972, 0.8028, 0.5], ["Ni", "1a", 0, 0, 0], ["P", "1c", "1/3", "2/3", 0], ["P", "3k", 0.8312, 0.1688, 0.5]], "relaxed_in": "r²SCAN", "starting_structure": "a calculated one from the Alexandria database"}, "values": {"is_altermagnet": false, "largest_spin_moment_within_a_sphere_μB": 2.36}, "ground_state": {"method": "r²SCAN", "program": "dft", "energy_above_hull_meV_per_atom": 107, "magnetic_order": "antiferromagnetic", "kind_of_order_is_decided_in_this_method": false}, "notes_on_the_results": {"notes": ["In the calculated order, spins are parallel out to 2.60 Å, and opposed in 1/3 of the Fe1–Fe2 pairs at 2.64 Å and in none of the Fe2–Fe2 pairs at 2.76 Å. An element's sites are numbered as they come in the structure. The real crystal's pattern can be another.", "It isn't an altermagnet, since a translation takes one spin's atoms to the other's, which makes the two spins' bands the same at every k-point. None of the orders that were searched is one.", "The remaining notes are on the crystal's structure and ground state.", "The magnetic order is undecided, since the lowest states are too close to rank with confidence.", "In its magnetic order, a distortion strains the crystal by up to 0.6% and shifts atoms by up to 0.07 Å, which is averaged out in the structure that is given."]}}